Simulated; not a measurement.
{"formula": "LiCdBO3", "space_group": "P-6", "property": "orbital make-up of the electronic states", "method": {"name": "r²SCAN, with Löwdin's projections of the states", "program": "our DFT code", "known_error": "In our tests on 61 crystals, our DFT code and VASP agreed within 0.05 eV on a centre and 1 point on a share nine times in ten, but another choice of orbitals often changes a share by 10 to 60% of itself, and typically moves a centre by 0.1 eV, or by 0.3 for an early metal's d and 0.7 for a metal's p."}, "notes": ["Our DFT code projects the states on free atoms' orbitals, made orthogonal by Löwdin's method, and our own script averages over energy, so counts and shares are approximate.", "A shell's centre is the mean energy of the middle 80% of its filled states, over all its element's atoms, and its marks are the means around their 10% and 90% points. Its count includes its share of the bonds, so a formally empty shell has one too.", "What a shell has below the lowest energy that is counted, as in the 2s bands of N, O and F, is left out, so its count can be short.", "In our tests against measurement (in arXiv:1505.05245 and arXiv:2007.11150), r²SCAN put the d states of Zn and Cd 1.6 to 3.2 eV too high.", "Energies are from the valence-band top, and states are counted down to −12 eV, or −17 for Cd 4d. A shell may have gaps between its marks, so its centre is a mean and needn't be a level. Weight in a distant band can pull a mark far out, and the centre too.", "The shares of the highest filled and the lowest empty state are means over any states that are degenerate with them. Those within 0.3 eV can differ, since a flatter band nearby can outweigh that state.", "The remaining notes are on the crystal's structure and ground state.", "The gap in r²SCAN is typically 20 to 30% too narrow, by our tests."], "caution": "Some of these results are doubtful; see the notes after them.", "structure": {"cell": {"a": 8.312, "c": 3.255}, "sites": [["Li", "3j", 0.3832, 0.0413, 0], ["Cd", "3k", 0.0302, 0.7027, 0.5], ["B", "1a", 0, 0, 0], ["B", "1c", "1/3", "2/3", 0], ["B", "1f", "2/3", "1/3", 0.5], ["O", "3j", 0.1915, 0.1055, 0], ["O", "3j", 0.2276, 0.4755, 0], ["O", "3k", 0.5402, 0.1446, 0.5]], "relaxed_in": "r²SCAN", "starting_structure": "a measured one from the Crystallography Open Database"}, "values": {"filled_shells": {"Cd 4d": {"electrons_per_atom": 9.9, "centre_eV": -6.67, "lower_mark_eV": -7.3, "upper_mark_eV": -4.6}, "B 2p": {"electrons_per_atom": 1.1, "centre_eV": -4.45, "lower_mark_eV": -6.6, "upper_mark_eV": -2.9}, "O 2p": {"electrons_per_atom": 5.1, "centre_eV": -2.88, "lower_mark_eV": -6.2, "upper_mark_eV": -0.7}}, "shares_within_0.3_eV_of_the_valence_band_top_percent": {"O 2p": 93, "Cd 4d": 5, "the rest": 1}, "shares_within_0.3_eV_of_the_conduction_band_bottom_percent": {"O 2p": 12, "the rest": 87}, "shares_of_the_highest_filled_state_percent": {"O 2p": 93, "Cd 4d": 6, "the rest": 1}, "shares_of_the_lowest_empty_state_percent": {"O 2p": 11, "the rest": 89}}, "ground_state": {"method": "r²SCAN", "program": "our DFT code", "energy_above_hull_meV_per_atom": 0, "magnetic_order": "none"}, "notes_on_the_results": {"notes": ["The rest of the states lies in shells that aren't named, such as most elements' outer s, or in no orbital, as between the atoms. At the conduction-band bottom it is so large that the named shells are a poor description. Most metals' empty p shells aren't projected on, so their neighbours' counts and shares take in part of that weight."]}, "run_times": {"this_property": ["Our DFT code, r²SCAN single point with density of states (18 atoms, 128 k-points, 1,088-point k-mesh for the density of states): 21 s on 16 vCPUs (AMD EPYC)."]}}